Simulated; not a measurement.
{"material": "amorphous In₂O₃", "defect": "Ti in place of In", "method": "These results are calculated by density functional theory, in the hybrid HSE06 unless a key names another functional. The film is modelled by 6 periodic cells, with no surface, which were chosen from 8 for a low energy and a wide gap. First the learned potential PET-MAD-S 1.6 quenched them from the melt at about 60 K/ps, with springs to keep hot anions from pairing. r²SCAN then aged each by keeping whichever of over 100 local disturbances lowered it, and r²SCAN+rVV10 relaxed it to zero stress. Plain r²SCAN then relaxed its atoms once more. Each site is a random In atom of a cell. The film only relaxes about the defect, and isn't melted or annealed with it, so an impurity that was there during growth may be bonded otherwise. Our plane-wave PAW DFT code relaxed each charge at fixed volume and spin, first in r²SCAN (500 eV) from distorted starts and from the neighbouring charges' structures, and then in HSE06 (450 eV) from the best of those, at the k-point (¼, ¼, ¼), with Γ too for the band edges. Spin–orbit coupling and zero-point motion are left out. Charged cells have Kumagai and Oba's correction, and vertical levels that of Gake et al., both in our own code, with the film's dielectric constants from perturbation theory in r²SCAN, at Γ in one to three of its cells.", "known_error": "In our tests, mostly on vacancies, H and main-group guests in oxides and nitrides, a site's thermodynamic level in HSE06 moved by 0.05 eV in VASP at the same structures (root mean square), by 0.2 in a cell four times as large, and by 0.2 with 60% more starts, which moved a mean of six sites by 0.1. Most hardly moved, and a few by 1 eV or more. Those starts moved HSE06's vertical levels by 0.4 eV, and formation energies in both HSE06 and r²SCAN by 0.2, apart from two sites in Si₃N₄. Where we compared them, HSE06's gaps of such cells lay from about 1.5 eV under measured ones (SiO₂ and AlN) to about 1 over (Nb₂O₅), so whether a level near an edge is in a real film's gap isn't settled.", "check_against_measurements": "In HSE06, eleven vertical levels in amorphous oxides were 0.9 eV from measured absorption, photoemission and detrapping energies (root mean square), which misses our bar of 0.6, though an absorption also has the attraction that these leave out. The error in a change was 1.2 eV, against 2.1 for predicting none. HSE06's thermodynamic levels in two silicate glasses failed against redox potentials in melts: under 80% of pairs were in order, and changes were worse than predicting none. A melt compensates each charge and these cells don't, and the errors follow the defect's charge, by about 1 eV for each unit.", "definitions": "A level is the Fermi level at which two relaxed charges are equal in energy, whatever barrier lies between them. A vertical level keeps the atoms of its first charge, and has no attraction between electron and hole. Each method's edges are its own highest filled and lowest empty levels of the same cell with nothing added. They can be tail states, and they and the film's own traps can lie on the miscoordinated atoms that a fast quench leaves. U is the level at which a charge gains an electron less that at which it loses one. It is given only at sites where every carrier is on or beside the defect, and the spin on the Ti changes in both steps with no bond between anions made or broken, so its mean needn't be the difference of the mean levels. A carrier counts as spread if under about half of it lies in a sphere of 15 atoms' volume. So small a cell can't hold a shallow, hydrogen-like state. A state with no unpaired electron is spin-restricted. Each method has its own state of each charge, which is the lowest that it found, except that one with a spread carrier has to be 0.7 eV lower to count, and one with a carrier trapped elsewhere 0.5 eV. Charges that weren't tried can be lower, as the film itself can trap further carriers. A bond is any contact within 0.45 Å of the covalent radii's sum that no third atom bridges at over 80°. Formation energies have the Fermi level at the method's own valence edge, and exchange atoms with ω-Ti and tetragonal In. They leave out what the glass itself gained, where undoing the defect shows a gain. If the Ti held all the change, its formal valence would be the charge plus 3. An atom's spin or share is that in its Voronoi cell.", "charges_tried": ["+1", "0", "−1"], "site": "3 of 6", "place_angstrom": [9.49, 3.65, 6.98], "bonds_of_the_In_that_was_there_in_r2scan": "O at 2.12, O at 2.13, O at 2.15, O at 2.17, O at 2.20, O at 2.26 Å", "the_host_cells_atoms_by_number_of_bonds_in_r2scan": {"In": {"5": 12, "6": 27, "7": 3}, "O": {"3": 9, "4": 54}}, "structure_before_relaxing_made_from_the_r2scan_host": {"lattice_angstrom": [[11.157, -0.24, 0.018], [-0.244, 11.034, -0.193], [0.017, -0.194, 11.084]], "positions_angstrom": {"In1": [0.47, 8.95, 3.51], "In2": [3.55, 8.64, 10.26], "In3": [1.09, 5.48, 7.4], "In4": [9.21, 4.5, 9.95], "In5": [7.95, 6.46, 6.85], "In6": [1.01, 10.67, 9.83], "In7": [0.74, 6.39, 1.38], "In8": [0.86, 4.03, 4.41], "In9": [8.56, 1.21, 9.35], "In10": [11.67, 1.39, 7.48], "In11": [6.11, 6.5, 10.21], "In12": [6.25, 3.25, 8.93], "In13": [3.61, 3.58, 2.26], "In14": [5.99, 6.28, 3.59], "In15": [4.14, 3.35, 5.49], "In16": [9.55, 10.64, 0.84], "In17": [5.46, 0.88, 3.47], "In18": [9.84, 6.18, 4.03], "In19": [6.58, 3.97, 1.04], "In20": [2.51, 0.36, 5.22], "In21": [7.52, 0.49, 6.23], "In22": [6.46, 9.7, 0.56], "In23": [8.75, 7.3, 1.02], "In24": [5.17, 8.95, 5.55], "In25": [7.95, 8.87, 3.91], "In26": [1.12, 2.9, 10.88], "In27": [4.37, 0.89, 0.36], "In28": [7.74, 9.24, 8.67], "In29": [1.61, 0.7, 2.09], "In30": [5.0, 0.0, 8.32], "In31": [10.63, 7.41, 9.22], "In32": [3.22, 5.49, 10.63], "In33": [4.6, 6.03, 7.37], "In34": [2.7, 6.57, 4.72], "In35": [7.37, 3.56, 4.64], "In36": [2.17, 9.01, 7.15], "In37": [3.51, 8.71, 2.14], "In38": [9.76, 3.06, 2.04], "In39": [10.11, 0.87, 4.12], "In40": [3.2, 2.87, 8.47], "In41": [10.21, 9.56, 6.38], "O42": [4.48, 7.74, 3.77], "O43": [10.48, 7.41, 2.28], "O44": [2.34, 7.29, 11.41], "O45": [11.59, 2.15, 3.17], "O46": [0.45, 10.48, 7.79], "O47": [2.77, 2.06, 6.6], "O48": [2.87, 4.49, 3.97], "O49": [7.67, 5.64, 0.16], "O50": [9.03, -0.25, 7.83], "O51": [0.63, 6.06, 5.23], "O52": [3.76, 10.48, 6.22], "O53": [8.0, 10.67, 10.46], "O54": [8.98, 1.17, 2.35], "O55": [1.64, 1.67, 9.26], "O56": [5.71, 4.85, 5.12], "O57": [0.26, 1.12, 0.41], "O58": [8.79, 10.46, 4.99], "O59": [6.82, 1.4, 8.03], "O60": [1.27, 7.44, 8.21], "O61": [9.19, 7.98, 7.71], "O62": [7.86, 4.43, 8.14], "O63": [9.8, 8.12, 4.79], "O64": [3.57, 1.82, 3.9], "O65": [5.04, 8.04, 0.63], "O66": [2.92, 9.96, 8.8], "O67": [5.2, 10.19, 10.09], "O68": [8.83, 2.22, 5.49], "O69": [5.4, 2.26, 1.7], "O70": [1.91, 7.46, 2.98], "O71": [3.68, 7.68, 6.34], "O72": [5.12, 5.07, 2.12], "O73": [2.73, 2.16, 1.0], "O74": [2.94, 5.16, 6.44], "O75": [2.05, 4.72, 1.01], "O76": [7.92, 3.87, 2.69], "O77": [4.59, 1.72, 9.54], "O78": [6.85, 7.59, 5.31], "O79": [4.83, 3.87, 7.57], "O80": [2.47, 10.46, 0.33], "O81": [7.9, 6.83, 2.96], "O82": [4.1, 6.83, 9.28], "O83": [-0.35, 10.62, 2.59], "O84": [10.3, 5.34, 8.24], "O85": [6.23, 9.78, 7.26], "O86": [6.24, 10.34, 4.36], "O87": [10.07, 2.36, 8.57], "O88": [10.81, 4.73, 2.88], "O89": [7.68, 2.82, 10.48], "O90": [2.0, 4.4, 9.26], "O91": [10.4, 3.61, 0.18], "O92": [8.73, 5.08, 5.48], "O93": [10.6, 9.11, 10.46], "O94": [0.36, 3.59, 6.43], "O95": [6.38, 6.82, 8.09], "O96": [7.57, 8.02, 10.38], "O97": [6.04, 2.02, 5.14], "O98": [8.12, 9.28, 1.8], "O99": [5.14, -0.52, 1.96], "O100": [1.11, 9.32, 5.44], "O101": [5.18, 4.52, 10.42], "O102": [0.42, 0.77, 5.58], "O103": [10.32, 6.18, 10.9], "O104": [2.32, 10.29, 3.16], "Ti105": [9.49, 3.65, 6.98]}}, "gap_in_hse06_ev": 2.2, "gap_in_r2scan_ev": 1.2, "levels": [{"charges": "+1/0", "above_valence_edge_in_hse06_ev": null, "below_conduction_edge_in_hse06_ev": null, "notes_on_hse06": ["Here there is no value, as a carrier is spread over the cell at charge 0."]}, {"charges": "0/−1", "above_valence_edge_in_hse06_ev": null, "below_conduction_edge_in_hse06_ev": null, "notes_on_hse06": ["Here there is no value, as a carrier is spread over the cell at charge 0 and −1."]}], "gained_by_the_glass_itself_in_hse06_ev": 0.13, "gained_by_the_glass_itself_in_r2scan_ev": 0.05, "states_in_hse06": [{"charge": "+1", "unpaired_electrons": 0, "lowest_of_the_charges_tried_at_fermi_levels": "throughout the gap", "formation_energy_in_r2scan_ev": -6.38, "correction_included_in_hse06_ev": 0.04, "bonds_of_the_added_Ti": "O at 1.79, O at 1.92, O at 2.00, O at 2.01, O at 2.04, O at 2.14 Å", "unpaired_electrons_tried_in_either_method": [0], "starts": {"HSE06": 1, "r²SCAN": 8}, "largest_force_ev_per_angstrom": 0.026, "relaxed_positions_of_atoms_that_moved_over_0.15_angstrom": {"In1": [0.6, 9.03, 3.45], "In5": [8.07, 6.67, 6.66], "In15": [4.13, 3.5, 5.5], "In17": [5.65, 1.0, 3.47], "In20": [2.69, 0.58, 5.19], "In31": [10.77, 7.44, 9.4], "In37": [3.64, 8.92, 2.31], "In41": [10.13, 9.41, 6.47], "O43": [10.46, 7.44, 2.44], "O44": [1.99, 7.19, 11.0], "O50": [8.92, -0.35, 7.78], "O59": [6.74, 1.23, 8.04], "O60": [1.14, 7.41, 8.08], "O61": [9.21, 7.94, 7.98], "O62": [8.0, 3.88, 8.01], "O63": [9.32, 7.81, 5.24], "O64": [3.79, 1.97, 3.98], "O65": [4.82, 8.1, 0.75], "O68": [9.01, 2.27, 5.64], "O70": [2.0, 7.56, 2.83], "O78": [6.66, 7.54, 5.31], "O84": [10.24, 5.07, 8.21], "O85": [6.06, 9.46, 7.51], "O87": [10.02, 2.21, 8.33], "O92": [8.86, 4.99, 5.61], "O95": [6.57, 6.36, 8.03], "O96": [7.42, 7.98, 10.48], "O97": [6.33, 1.96, 5.14], "O99": [5.23, -0.44, 2.08], "O100": [0.81, 9.01, 5.46], "O102": [0.62, 0.77, 5.48], "O104": [2.36, 10.4, 3.25]}}, {"charge": "0", "unpaired_electrons": 1, "carriers": "some spread over the cell", "bonds_of_the_added_Ti": "O at 1.79, O at 1.92, O at 2.00, O at 2.01, O at 2.05, O at 2.14 Å", "atoms_with_most_spin": [{"atom": "In37", "spin": 0.02, "from_the_added_atom_angstrom": 8.8, "bonds": "O at 2.09, O at 2.13, O at 2.18, O at 2.19, O at 2.20 Å"}], "unpaired_electrons_tried_in_either_method": [1], "starts": {"HSE06": 2, "r²SCAN": 9}, "largest_force_ev_per_angstrom": 0.017, "relaxed_positions_of_atoms_that_moved_over_0.15_angstrom": {"In1": [0.61, 9.03, 3.45], "In5": [8.08, 6.67, 6.66], "In17": [5.66, 1.0, 3.47], "In20": [2.69, 0.58, 5.19], "In31": [10.78, 7.44, 9.41], "In37": [3.65, 8.91, 2.3], "In41": [10.14, 9.41, 6.47], "O43": [10.47, 7.45, 2.44], "O44": [1.98, 7.19, 10.98], "O50": [8.93, -0.34, 7.78], "O59": [6.74, 1.23, 8.04], "O60": [1.14, 7.41, 8.07], "O61": [9.23, 7.95, 7.98], "O62": [7.99, 3.87, 7.99], "O63": [9.33, 7.81, 5.24], "O64": [3.8, 1.97, 3.97], "O65": [4.84, 8.09, 0.73], "O68": [9.01, 2.27, 5.64], "O70": [2.0, 7.56, 2.83], "O78": [6.67, 7.55, 5.31], "O84": [10.23, 5.07, 8.2], "O85": [6.07, 9.48, 7.49], "O87": [10.03, 2.22, 8.33], "O92": [8.86, 4.99, 5.61], "O95": [6.58, 6.36, 8.04], "O96": [7.43, 7.98, 10.47], "O97": [6.32, 1.97, 5.15], "O99": [5.23, -0.44, 2.07], "O100": [0.81, 9.02, 5.46], "O102": [0.62, 0.77, 5.48]}}, {"charge": "−1", "unpaired_electrons": 0, "carriers": "some spread over the cell", "bonds_of_the_added_Ti": "O at 1.78, O at 1.92, O at 2.00, O at 2.01, O at 2.05, O at 2.13 Å", "unpaired_electrons_tried_in_either_method": [0, 2], "starts": {"HSE06": 2, "r²SCAN": 12}, "largest_force_ev_per_angstrom": 0.017, "relaxed_positions_of_atoms_that_moved_over_0.15_angstrom": {"In1": [0.61, 9.02, 3.45], "In5": [8.09, 6.67, 6.67], "In17": [5.67, 1.0, 3.47], "In20": [2.7, 0.57, 5.18], "In31": [10.79, 7.45, 9.41], "In37": [3.65, 8.9, 2.29], "In41": [10.14, 9.41, 6.47], "O43": [10.47, 7.45, 2.43], "O44": [1.98, 7.19, 10.97], "O50": [8.93, -0.35, 7.78], "O59": [6.74, 1.22, 8.05], "O60": [1.14, 7.41, 8.07], "O61": [9.23, 7.95, 7.98], "O62": [7.98, 3.85, 7.97], "O63": [9.33, 7.8, 5.24], "O64": [3.8, 1.96, 3.97], "O65": [4.85, 8.07, 0.72], "O68": [9.01, 2.26, 5.63], "O70": [2.01, 7.55, 2.83], "O78": [6.67, 7.55, 5.32], "O84": [10.22, 5.07, 8.19], "O85": [6.07, 9.47, 7.5], "O87": [10.03, 2.21, 8.32], "O92": [8.86, 4.98, 5.61], "O95": [6.59, 6.34, 8.05], "O96": [7.44, 7.98, 10.48], "O97": [6.31, 1.98, 5.16], "O99": [5.24, -0.45, 2.07], "O100": [0.81, 9.02, 5.46], "O102": [0.62, 0.77, 5.47]}}]}